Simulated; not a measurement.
{"formula": "GaTaO4", "space_group": "P2/c", "property": "vacancy", "of": {"defect": "Ga vacancy", "charge": 0}, "method": {"name": "r²SCAN supercell, relaxed in a fixed cell", "program": "dft", "known_error": "In 25 pure metals the vacancy's energy was 0.3 eV from the measured one on average and up to 1.1 eV off, and five vacancies other than O's in compounds with a gap were 0.2 to 1.1 eV too low; no alloy or metallic compound was checked, and of magnetic compounds only two oxides, whose O vacancies were 0.3 and 0.9 eV too high."}, "notes": ["It is in a supercell of 96 atoms that repeats every 10.7 Å.", "In the compound the chemical potential of Ga is at most its element's, and wherever it is lower, the vacancy costs less by as much.", "Only the neutral defect was calculated, though in a crystal with a gap a charged one may cost less.", "The values leave out spin–orbit coupling.", "The remaining notes are on the crystal's structure and ground state.", "In a wide-gap oxide of Ti, V, Nb, Ta, Mo or W, the gap in r²SCAN is typically 0 to 15% below the measured edge of absorption, by our tests."], "caution": "Some of these results are doubtful; see the notes after them.", "structure": {"cell": {"a": 4.595, "b": 5.574, "c": 4.966, "beta": 90.53}, "sites": [["Ga", "2e", 0, 0.1617, 0.25], ["Ta", "2f", 0.5, 0.6797, 0.25], ["O", "4g", 0.229, 0.1139, 0.9206], ["O", "4g", 0.2718, 0.386, 0.4194]], "relaxed_in": "r²SCAN", "starting_structure": "a calculated one from the Materials Cloud three-dimensional crystals database, as copied in the data set Massive Atomic Diversity"}, "values": {"formation_energy_with_its_atom_put_in_its_element_eV": 9.67, "the_same_with_no_atom_moved_eV": 11.79, "element_as": "α-Ga (space group Cmce)", "change_of_net_moment_muB": 1.0}, "ground_state": {"method": "r²SCAN", "program": "dft", "energy_above_hull_meV_per_atom": 0, "magnetic_order": "none"}, "notes_on_the_results": {"notes": ["Relaxing moves the nearest atoms: 6 O by between 0.13 Å inwards and 0.27 Å outwards. That counts only the distance from the site, and the whole move is up to 0.74 Å. The distances that shorten by 0.4 Å or more, to under 3.6 Å, are 1 O–O from 2.69 to 1.31 Å, 2 O–Ta from 3.63 to 3.14 Å, 2 Ga–O from 3.49 to 3.03 Å and 2 O–O from 3.98 to 3.28 Å.", "The crystal's gap in r²SCAN is 4.09 eV, and the vacancy leaves 1.0 empty states in it, about 1.1 eV above the valence band.", "Many real oxides, nitrides and halides trap a hole on one or two anions beside a cation's vacancy, and a functional without exact exchange tends to spread it. So such a vacancy's empty levels may lie much deeper in the gap, and nothing here shows that it is a shallow acceptor.", "A learned potential (PET-OMat) gave DFT its first guess. It also pushed the atoms around this vacancy to look for other minima, and the lowest that it reached in that way led DFT to the form that counts. Such a search can miss a still lower one. Four further starting structures for DFT had a new bond between two of the vacancy's anions. Those gave no clearly lower form. Also relaxed: the same site from a starting structure with bonded anions, 0.26 eV higher (its largest move is O's 1.40 Å, its shortest new contact is O–O at 1.32 Å and its highest filled level lies about 0.3 eV above the valence band); the same site from a starting structure with bonded anions, 0.29 eV higher (its largest move is O's 1.42 Å and its shortest new contact is O–O at 1.32 Å); the same site from a starting structure with bonded anions, 0.87 eV higher (its largest move is O's 1.57 Å, its shortest new contact is O–O at 1.36 Å and its highest filled level lies about 0.8 eV above the valence band); the same site from its first guess, 1.06 eV higher."]}, "run_times": {"this_property": ["The learned potential PET-OMat, relaxations of a supercell with a vacancy (95 atoms, 1 defect position): 82 s on 16 vCPUs (AMD EPYC).", "r²SCAN relaxation in a fixed cell, 13 runs (9 k-points): from 43 s (95 atoms, 5 steps) to 4.1 min (95 atoms, spin-polarised, 16 steps) on 16 vCPUs (AMD EPYC), summing to 26 min.", "r²SCAN single point, 15 runs (95 atoms, spin-polarised): from 54 s to 99 s (both of those: 9 k-points) on 16 vCPUs, summing to 18 min.", "r²SCAN single point, 2 runs (12 atoms): 7 s (72 k-points) and 9 s (128 k-points) on 4 vCPUs (AMD EPYC).", "Together these used 12 vCPU-hours.", "Its runs, timed or not, include those on the perfect crystal, but not any shared ones behind its element's energy."]}}